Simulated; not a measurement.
{"formula": "Fr2Cu2TiTe4", "space_group": "C222", "property": "refractive index and optical absorption", "method": {"name": "r²SCAN+rVV10 by independent particles, moved to HSE06's gap, without excitons, local fields, phonons or spin–orbit coupling", "program": "dft", "known_error": "In our tests on 54 crystals with direct gaps over 1.2 eV, it missed the refractive index measured below the gap by 3% on average, while Abbe numbers were about a quarter too high, and absorption near the edge was often only half the measured."}, "notes": ["If p, d or f levels of Te form a band edge, spin–orbit coupling mixes them, which can brighten a weak or forbidden transition, though not one that parity forbids.", "The onsets share the error of HSE06's gap. In our tests on nine compounds of Cu with an early transition metal, HSE06 was usually too wide, by 0.3 eV on average, and in two such oxides of Ag it was within 0.25.", "Coordinates of k are in the reciprocal axes of the conventional cell.", "The remaining notes are on the crystal's structure and ground state.", "Nearly all the compounds of Fr from which the hull is built are copies of like elements' compounds, so a missing competing phase is likelier than usual.", "r²SCAN+rVV10 puts Cu's and Ag's filled d levels too high, so such a compound's gap is typically 0.6 to 1.1 eV too narrow, and can close."], "caution": "Some of these results are doubtful; see the notes after them.", "structure": {"cell": {"a": 6.165, "b": 15.54, "c": 6.165}, "sites": [["Fr", "4k", 0.25, 0.25, 0.2534], ["Cu", "2a", 0, 0, 0], ["Cu", "2c", 0.5, 0, 0.5], ["Ti", "2b", 0, 0.5, 0], ["Te", "8l", 0.2498, 0.4065, 0.7508]], "relaxed_in": "r²SCAN+rVV10", "starting_structure": "a guess, made by putting other elements into another crystal's structure, with its cell estimated from like compounds, by learned potentials and a fit to DFT's volumes"}, "values": {"refractive_index_at_long_wavelengths": 2.65, "electronic_permittivity": 7.01, "refractive_index_at_589_nm": 3.36, "refractive_index_at_589_nm_by_polarisation": {"along a": 3.51, "along b": 3.14, "along c": 3.41}, "birefringence_at_long_wavelengths": 0.172, "birefringence_at_589_nm": 0.368, "abbe_number": null, "onset_of_direct_absorption_at_1_per_μm_eV": 2.07, "onset_above_band_gap_eV": 0.46, "onset_of_direct_absorption_at_10_per_μm_eV": 2.39, "direct_absorption_at_589_nm_per_μm": 2.1, "efficiency_of_an_ideal_solar_cell_0.5_μm_thick_by_direct_absorption_percent": 15.6}, "ground_state": {"method": "r²SCAN+rVV10", "program": "dft", "energy_above_hull_meV_per_atom": 0, "magnetic_order": "none"}, "notes_on_the_results": {"notes": ["Every transition is moved up by 0.55 eV, which makes the least direct gap 2.04 eV, as in HSE06. The band gap in HSE06 is 1.61 eV, and without phonons nothing is absorbed between the two.", "The transition across r²SCAN+rVV10's least direct gap, at the zone-boundary point k = (0, 0, 0.5), is weak: its Kane energy 2|p|²/m is 0.12 eV, as a mean over polarisations (0.36 along a, 0.00 along b and 0.00 along c). The first transition at that point whose mean Kane energy is 1 eV or more lies 2.90 eV higher.", "The polarisations' onsets lie close together: their spread, from where one reaches 1 per μm to where all do, is 0.08 eV.", "Up to 9 eV, the mean ε₂, smoothed by 0.1 eV, has peaks of 9.4 at 2.7 eV, 6.2 at 3.6 eV, 7.1 at 5.2 eV and 6.9 at 6.1 eV.", "Light of 589 nm lies above the direct gap, so the index there is the real part of a complex one, which we haven't tested and which can change fast with the wavelength. The mean index rises by 0.7152 from 656 to 486 nm, for an Abbe number of 3.3, which doesn't count, since the crystal absorbs at or near those wavelengths.", "Sunlight (AM1.5G) offers 25.2 mA/cm² above the band gap of 1.61 eV, of which a film 500 nm thick on a mirror, with no reflection at its front, absorbs 13.1 by direct transitions. With only the radiative loss of a perfect absorber with that gap, a film's efficiency would be 15.6%. With so indirect a gap a real film also absorbs with a phonon's help, as silicon does, and could be far more efficient."]}, "run_times": {"this_property": ["HSE06 single point with band energies (9 atoms, 75 k-points, bands at 7 k-points): 18 s on 32 vCPUs (AMD EPYC).", "r²SCAN+rVV10 single point with independent-particle optics, 2 runs (9 atoms, 75 k-points): 1.8 min (1 k-point for the optics, 21 empty bands) and 15 min (57 empty bands, k·p interpolation between the k-points) on 4 vCPUs (Intel Xeon).", "Together these used 77 vCPU-minutes."]}}